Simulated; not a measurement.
{"formula": "CaPt2In7", "space_group": "I4/mmm", "property": "relaxed structure and formation energy", "method": {"name": "r²SCAN", "program": "dft", "known_error": "On alloys and other crystals with few anions or none in our tests, it missed measured formation enthalpies by 0.05 eV per atom and volumes by 1.5% on average. Its competing phases and elements may have used any of our builds. Put on one zero, their energies agreed within 0.13 meV per atom in nine of ten, but about one magnetic run in fifty ended in another state."}, "notes": ["A learned potential took the relaxation's first steps, and DFT finished it. No distortion of lower symmetry was looked for, except any that an order of spins or orbitals brings, so the crystal may be unstable against one.", "The values with spin–orbit coupling rest on a further run, with no atom moved. All the others leave it out.", "The hull is built from a list of measured and predicted phases of these elements, in the same method. Most of those were relaxed by a learned potential and then loosely by DFT, which in a few left the potential's cell as it was.", "In our tests the cohesive energies of 22 transition metals missed by 0.4 eV per atom on average, and a compound carries its elements' errors in proportion.", "The states at the Fermi level are averaged over about 0.1 eV.", "A label such as In1 counts that element's sites, in the structure's order.", "The formation energy is relative to fcc Ca, fcc Pt and tetragonal In.", "Our list of phases has no other structure of this formula, so none was compared."], "structure": {"cell": {"a": 4.623, "c": 21.673}, "sites": [["Ca", "2a", 0, 0, 0], ["Pt", "4e", 0, 0, 0.175], ["In", "2b", 0, 0, 0.5], ["In", "4d", 0, 0.5, 0.25], ["In", "8g", 0, 0.5, 0.1062]], "relaxed_in": "r²SCAN", "before_relaxation": {"source": "a calculated one, made by putting other elements into a structure from the Materials Project or the Crystallography Open Database and relaxing it with the learned potential PET-OMat", "space_group": "I4/mmm", "cell": {"a": 4.686, "c": 21.664}, "sites": [["Ca", "2a", 0, 0, 0], ["Pt", "4e", 0, 0, 0.1751], ["In", "2b", 0, 0, 0.5], ["In", "4d", 0, 0.5, 0.25], ["In", "8g", 0, 0.5, 0.1056]]}}, "values": {"formation_energy_eV_per_atom": -0.54, "energy_above_hull_meV_per_atom": 5, "cohesive_energy_eV_per_atom": 3.56, "band_gap_eV": 0.0, "states_at_fermi_level_per_eV_per_atom": 0.3, "unenhanced_sommerfeld_coefficient_mJ_per_K2_per_mol_of_atoms": 0.71, "density_g_per_cm3": 8.85, "volume_Å3_per_atom": 23.16, "magnetic_order": "none", "formation_energy_with_spin_orbit_eV_per_atom": -0.531, "band_gap_with_spin_orbit_eV": 0.0, "states_at_fermi_level_with_spin_orbit_per_eV_per_atom": 0.3, "dimensions_of_bonding": 3, "is_polar": false, "nearest_neighbours_Å": {"Pt–In": 2.75, "In–In": 3.12, "Ca–In": 3.26}, "neighbours": {"Ca": "12 In (8 at 3.26 and 4 at 3.27 Å) [cuboctahedron]", "Pt": "8 In (4 at 2.75 and 4 at 2.83 Å) [cube]", "In1": "8 In at 3.26 Å and 4 Ca at 3.27 Å [cuboctahedron]", "In2": "4 Pt at 2.83 Å and 6 In (2 at 3.12 and 4 at 3.27 Å)", "In3": "2 Pt at 2.75 Å (114° apart), 7 In (1 at 3.12, 2 at 3.26 and 4 at 3.27 Å) and 2 Ca at 3.26 Å"}, "shortest_distances_of_other_pairs_Å": {"Ca–Pt": 3.79}, "lowest_mixture_of_other_formulas": [{"formula": "PtIn2", "space_group": "Fm-3m", "share_of_atoms": 0.45, "formation_energy_eV_per_atom": -0.608, "structure_is_from": "the Materials Project"}, {"formula": "CaIn2", "space_group": "P6_3/mmc", "share_of_atoms": 0.3, "formation_energy_eV_per_atom": -0.594, "structure_is_from": "the Materials Project"}, {"formula": "PtIn4", "space_group": "R-3m", "share_of_atoms": 0.25, "formation_energy_eV_per_atom": -0.373, "structure_is_from": "our own calculations"}], "energy_above_that_mixture_meV_per_atom": 5}, "notes_on_the_results": {"notes": ["No moments survive from a start with parallel spins."]}, "run_times": {"relaxation_and_ground_state": ["The learned potential PET-MAD, first guess at the structure, which DFT may not use (10 atoms): 13 s on 4 vCPUs (AMD EPYC).", "r²SCAN single point, 4 runs (10 atoms): from 8 s (144 k-points, light settings) to 21 s (512 k-points) on 4 vCPUs (AMD EPYC), summing to 60 s.", "r²SCAN relaxation, 2 runs (10 atoms): 8 s (243 k-points, 5 steps) and 12 s (512 k-points, 4 steps) on 16 vCPUs (AMD EPYC).", "r²SCAN single point with band energies (10 atoms, 243 k-points, bands at 127 k-points): 13 s on 16 vCPUs (AMD EPYC).", "r²SCAN single point with density of states (10 atoms, 147 k-points, 1,176-point k-mesh for the density of states): 10 s on 16 vCPUs (AMD EPYC).", "r²SCAN+SOC single point with density of states (10 atoms, 147 k-points, 1,176-point k-mesh for the density of states): 29 s on 16 vCPUs (AMD EPYC).", "Together these used 24 vCPU-minutes."]}}